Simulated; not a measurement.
{"formula": "Mg3ZnTe4", "space_group": "P-43m", "property": "point defect", "of": {"defect": "interstitial Te"}, "method": {"name": "HSE06 supercell at one k-point, with the atoms held where r²SCAN+rVV10 left them after a search in PBEsol, and corrected for its size", "program": "VASP 6.6.1, with our DFT code for the band gap and the permittivities, and pydefect 0.10.1 for the correction", "known_error": "This sort of defect wasn't checked systematically, but donors' levels deeper than 0.1 eV were 0.3 eV from measured ones on average, and anion vacancies' 0.5 eV."}, "notes": ["Charges from +4 to −2 were calculated, in a supercell of 48 atoms whose images lie 11.0 Å apart. There, at one k-point, VASP relaxed 24 defect structures with PBEsol, and then, with r²SCAN+rVV10, the best at each charge that the defect held. A relaxation stops, often at its first step in the second functional, once it is predicted to gain under 4 meV more in the first or 8 meV in the second, and that gain is counted. One that runs out of steps may have up to 50 meV left. The size correction (after Kumagai and Oba) uses a static permittivity of 8.0.", "Each charge's spin was chosen in PBEsol, at a k-point that splits degenerate levels, so a higher one may be the true one. Only a few of its possible places were calculated, so a lower one may have been missed. Only the nearest neighbours are listed, so longer bonds may be left out.", "The remaining notes are on the crystal's structure and ground state.", "The gap in r²SCAN+rVV10 is typically 20 to 30% too narrow, by our tests.", "With spin–orbit coupling a gap in r²SCAN+rVV10 is usually too narrow, so it needn't be nearer the real one than the gap without."], "caution": "Some of these results are doubtful; see the notes after them.", "structure": {"cell": {"a": 6.351}, "sites": [["Mg", "3c", 0, 0.5, 0.5], ["Zn", "1a", 0, 0, 0], ["Te", "4e", 0.242, 0.242, 0.242]], "relaxed_in": "r²SCAN+rVV10", "starting_structure": "a calculated one from the Alexandria database"}, "values": {"host_band_gap_eV": 2.82, "stable_charges": [2, 1, 0, -2], "transition_levels": [{"charges": "+2/+1", "above_valence_band_eV": 0.1, "below_conduction_band_eV": 2.72}, {"charges": "+1/0", "above_valence_band_eV": 0.3, "below_conduction_band_eV": 2.52}, {"charges": "0/-2", "above_valence_band_eV": 2.28, "below_conduction_band_eV": 0.54}]}, "ground_state": {"method": "r²SCAN+rVV10", "program": "our DFT code", "energy_above_hull_meV_per_atom": 15, "magnetic_order": "none"}, "notes_on_the_results": {"notes": ["VASP then ran HSE06 on seven of the defect's structures and on the perfect cell, with the atoms held. Those are the states that were stable in r²SCAN or might become so, and the hybrid hasn't tested any other charge. The valence-band top is the perfect cell's highest level, moved by r²SCAN's step from its k-point to the true top, and the gap of 2.8 eV is HSE06's by our DFT code. These values leave out spin–orbit coupling, which narrows the ground state's gap by 0.26 eV.", "As the Fermi level rises through the gap, the defect's charge goes from +2 to +1, then 0, then −2. (+2/+1) lies 0.10 eV above the valence-band top and 2.72 eV below the conduction-band bottom. (+1/0) lies 0.30 eV above the valence-band top and 2.52 eV below the conduction-band bottom. (0/−2) lies 2.28 eV above the valence-band top and 0.54 eV below the conduction-band bottom. It takes more than one electron at once (negative U), and there the charge −1 lies 0.33 eV higher.", "Counting from the valence-band top, the study from r²SCAN+rVV10's energies, in the same gap, has (+2/+1) at 0.05 eV; (+1/0) at 0.37 eV; (0/−2) at 2.20 eV.", "At a charge of −2, it has 6 Mg at 2.86 to 2.96 Å and 4 Te at 3.39 Å. At a charge of 0, it has 3 Mg at 2.70 to 2.90 Å and 1 Te at 2.77 Å, and one Te atom has moved 1.3 Å away from it. At a charge of +1, with one unpaired electron and 62% of the atoms' spin on two Te, it has 1 Te at 2.72 Å and 3 Mg at 2.76 to 3.09 Å, and one Te atom has moved 1.2 Å away from it. At a charge of +2, it has 3 Te at 2.90 to 2.93 Å and 3 Mg at 2.96 to 3.01 Å.", "So near the valence-band top, and at so high a charge, (+2/+1) may not lie in the gap at all, given the error of the correction for the cell's size.", "The charge +1 is stable by only 0.10 eV, which is within this method's error, so it may not be stable at all. The level (+2/+1) lies so near the valence-band top that the charge +2 may not be stable. HSE06 often makes so wide a gap too narrow, by a few tenths of an eV or, in the widest, by over 2 eV, so levels may lie further from one edge or both than is given, and one just inside the true gap may be missed."]}, "run_times": {"this_property": ["Our DFT code, r²SCAN single point, 2 runs (8 atoms): 4 s (32 k-points) and 30 s (256 k-points) on 4 vCPUs (Intel Xeon).", "Our DFT code, r²SCAN single point with band energies, 3 runs (8 atoms): from 7 s (32 k-points, bands at 4 k-points) to 11 s (32 k-points, bands at 19 k-points) on 4 vCPUs (Intel Xeon), summing to 25 s.", "Our DFT code, HSE06 single point (8 atoms, 32 k-points): 23 s on 16 vCPUs (Intel Xeon).", "Our DFT code, r²SCAN DFPT Γ-point phonons, permittivity and Born charges with their ground state (8 atoms, 54 k-points, 96-point k-mesh for the field's response in a reduced basis): 14 min on 4 vCPUs (Intel Xeon).", "pydefect, finite-size charge corrections, 38 runs: 2 to 4 s each on 4 vCPUs (Intel Xeon), summing to 91 s.", "Its runs, timed or not, include those on the perfect crystal, and the semilocal search for the defect's structures."]}}